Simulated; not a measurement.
{"pair": "N–Ge", "atomic_numbers": [7, 32], "series": ["Short-range repulsion between N and another atom", "Short-range repulsion between Ge and another atom"], "about": "The energy of two neutral atoms as they're pushed together, over that of the separate atoms in the same method. It sets how an ion scatters and slows in plasma etching, sputtering and implantation. Each value is that of the lowest electronic state found with the nuclei at rest. A real collision can be too fast to stay in that state, and can eject electrons, and in a solid the neighbours change the last few eV.", "method": "All-electron calculations in PySCF, spin-unrestricted, with scalar relativity (spin-free X2C), Gaussian nuclei, density fitting and no spin–orbit coupling. The basis is Dyall's uncontracted all-electron triple-zeta one, to which we added even-tempered diffuse functions, and d and f functions in its gaps. It has no counterpoise correction. Of the functionals, r²SCAN is the main one, and only ωB97M-V has a term for dispersion.", "search": "At each distance r²SCAN searched the spins and the numbers of filled σ, π, δ and φ orbitals, in the like double-zeta basis, with real orbitals and the symmetry C2v. It moved one electron at a time, tried the neighbouring distances' configurations and orbitals, and tried opposite spins on the two atoms. The other methods ranked up to twelve of its configurations within 2 eV of its lowest, in that basis. Its own lowest few and each of theirs were then run in the triple-zeta basis, where each method gives its lowest. They all start from r²SCAN's orbitals, so they can miss a state that it puts higher or lacks, as where Hartree–Fock would part the two spins further, or slide into another of the same symmetry. No solution's stability was tested, so one may be a saddle point, and too high. For each free atom, up to eight within 2 eV were run in every method. A d-block atom was also run from every high-spin filling of its s and d orbitals, and of their hybrids. Under about 100 eV, Hartree–Fock then made a like search of its own for the pair, and gives the lower of its two results. MP2 and CCSD(T) weren't run on that search's states.", "correlated_methods": "CCSD(T) is unrestricted MP2 in the triple-zeta basis, plus the difference between CCSD(T) and MP2 in the double-zeta one, without its highest empty orbitals. For the pair it's the lowest over the configurations that are lowest in r²SCAN, ωB97M-V or MP2. A run with an amplitude over 0.6 has broken down, and isn't counted, for the pair or for an atom. CCSD(T) also needs the same Hartree–Fock determinant in both bases. So under 100 eV it isn't given where a jump in the difference between their MP2 correlation energies suggests otherwise, as at about 0.2% of points. MP2 and CCSD(T) correlate the outer 29 of the 39 electrons, and are given only at distances where a gap still lies between those and the rest. In MP2 tests of four heavy pairs that freeze shallow shells, that raised the repulsion by up to 4% at 20 to 110 eV, and by up to 16% at a few eV.", "formulas": "ZBL, Kr–C and Molière aren't calculations of this pair. They're the general screened Coulomb formulas that simulators of sputtering and implantation use, with the last two on Firsov's screening length, as in SDTrimSP's manual (Mutzke et al., report IPP 2019-02).", "numerical_checks": "A sample of 89 pairs was searched again, about twice as widely. Atoms with open d shells are the hardest to search, and there is one such atom in 39 of those pairs, and two in 14. Of the sample's 1845 distances, the second search was over 0.05 eV lower at 5 (at worst by 0.08 eV, for Mg–La at 2.2 Å, or 4% of its energy of 2.11 eV), and the first at 4 (at worst by 0.12 eV, for Br–Zr at 2 Å, or 7.1% of its energy of -1.67 eV). At 24 test geometries of 12 pairs, a much finer grid, exact integrals on the same density, and dropping fewer nearly dependent functions each moved r²SCAN's repulsion by at most 0.004 eV, and at most 0.7%.", "lab_check": "This sort of pair hasn't been checked against measurements, which we have only for pairs of noble gases. Pairs of noble gases missed our check against 26 curves of 14 pairs, which were fitted to the scattering of fast beams between 1954 and 1974, and mostly come from one review (Leonas, Sov. Phys. Usp. 15, 266 (1973)). At the middles of those curves, from 0.4 to 78 eV, r²SCAN's closest approach is off by a mean 5.4% (the mark was 5%, the signed mean is +3.7% and the worst 13%), CCSD(T)'s by 5.4% and the ZBL formula's by 9.7%. In its changes between pairs, of a mean 0.61 Å, r²SCAN is off by 21% (the mark was a third), with the right sign in 219 of the 222 over 0.1 Å.", "free_atoms_in_r²SCAN": {"N": {"spin": 3, "highest_filled_level_eV": -8.89}, "Ge": {"spin": 2, "highest_filled_level_eV": -4.69}}, "energies_eV": [{"distance_Å": 0.125, "r²SCAN": 10632.9, "LDA": 10624.4, "PBE0": 10631.9, "ωB97M-V": 10634.2, "Hartree–Fock": 10636.6, "MP2": 10634.6, "CCSD(T)": 10634.1, "ZBL": 10674.8, "Kr–C": 10788.3, "Molière": 10327.1}, {"distance_Å": 0.15, "r²SCAN": 7654.5, "LDA": 7646.8, "PBE0": 7653.5, "ωB97M-V": 7655.4, "Hartree–Fock": 7656.8, "MP2": 7655.1, "CCSD(T)": 7654.6, "ZBL": 7755.3, "Kr–C": 7848.3, "Molière": 7524.5}, {"distance_Å": 0.2, "r²SCAN": 4348.9, "LDA": 4342.3, "PBE0": 4348.1, "ωB97M-V": 4349.5, "Hartree–Fock": 4349.7, "MP2": 4348.4, "CCSD(T)": 4347.9, "ZBL": 4497.1, "Kr–C": 4588.2, "Molière": 4424.6}, {"distance_Å": 0.25, "r²SCAN": 2732.7, "LDA": 2726.2, "PBE0": 2732.1, "ωB97M-V": 2733.6, "Hartree–Fock": 2734.0, "MP2": 2732.5, "CCSD(T)": 2732.1, "ZBL": 2829.8, "Kr–C": 2923.8, "Molière": 2856.2}, {"distance_Å": 0.3, "r²SCAN": 1852.6, "LDA": 1845.9, "PBE0": 1852.3, "ωB97M-V": 1853.9, "Hartree–Fock": 1856.3, "MP2": 1853.8, "CCSD(T)": 1853.5, "ZBL": 1880.8, "Kr–C": 1970.1, "Molière": 1965.1}, {"distance_Å": 0.35, "r²SCAN": 1283.0, "LDA": 1277.1, "PBE0": 1283.1, "ωB97M-V": 1284.5, "Hartree–Fock": 1289.1, "MP2": 1284.7, "CCSD(T)": 1285.1, "ZBL": 1301.4, "Kr–C": 1380.6, "Molière": 1415.2}, {"distance_Å": 0.4, "r²SCAN": 888.1, "LDA": 883.4, "PBE0": 888.0, "ωB97M-V": 889.0, "Hartree–Fock": 891.9, "MP2": 888.6, "CCSD(T)": 889.0, "ZBL": 929.2, "Kr–C": 996.3, "Molière": 1053.9}, {"distance_Å": 0.45, "r²SCAN": 626.4, "LDA": 622.4, "PBE0": 626.4, "ωB97M-V": 627.1, "Hartree–Fock": 629.6, "MP2": 626.5, "CCSD(T)": 626.9, "ZBL": 680.6, "Kr–C": 735.8, "Molière": 804.7}, {"distance_Å": 0.5, "r²SCAN": 451.8, "LDA": 448.2, "PBE0": 451.9, "ωB97M-V": 452.5, "Hartree–Fock": 455.0, "MP2": 451.7, "CCSD(T)": 452.3, "ZBL": 509.0, "Kr–C": 553.8, "Molière": 626.1}, {"distance_Å": 0.6, "r²SCAN": 250.5, "LDA": 247.3, "PBE0": 250.6, "ωB97M-V": 251.0, "Hartree–Fock": 253.8, "MP2": 250.3, "CCSD(T)": 250.9, "ZBL": 299.3, "Kr–C": 328.4, "Molière": 394.8}, {"distance_Å": 0.7, "r²SCAN": 148.1, "LDA": 145.3, "PBE0": 148.2, "ωB97M-V": 148.6, "Hartree–Fock": 151.8, "MP2": 148.3, "CCSD(T)": 148.8, "ZBL": 185.3, "Kr–C": 204.4, "Molière": 258.3}, {"distance_Å": 0.8, "r²SCAN": 90.16, "LDA": 87.56, "PBE0": 90.34, "ωB97M-V": 90.6, "Hartree–Fock": 94.53, "MP2": 90.22, "CCSD(T)": 90.91, "ZBL": 119.2, "Kr–C": 132.1, "Molière": 173.2}, {"distance_Å": 0.9, "r²SCAN": 54.04, "LDA": 51.68, "PBE0": 54.24, "ωB97M-V": 54.43, "Hartree–Fock": 58.54, "MP2": 54.09, "CCSD(T)": 54.76, "ZBL": 78.97, "Kr–C": 87.88, "Molière": 118.2}, {"distance_Å": 1.0, "r²SCAN": 30.76, "LDA": 28.63, "PBE0": 30.96, "ωB97M-V": 31.12, "Hartree–Fock": 35.14, "MP2": 30.88, "CCSD(T)": 31.42, "ZBL": 53.56, "Kr–C": 59.87, "Molière": 81.78}, {"distance_Å": 1.1, "r²SCAN": 15.97, "LDA": 14.04, "PBE0": 16.18, "ωB97M-V": 16.31, "Hartree–Fock": 20.15, "MP2": 16.2, "CCSD(T)": 16.56, "ZBL": 37.05, "Kr–C": 41.56, "Molière": 57.16}, {"distance_Å": 1.2, "r²SCAN": 6.864, "LDA": 5.09, "PBE0": 7.062, "ωB97M-V": 7.173, "Hartree–Fock": 10.83, "MP2": 7.164, "CCSD(T)": 7.364, "ZBL": 26.06, "Kr–C": 29.28, "Molière": 40.29}, {"distance_Å": 1.3, "r²SCAN": 1.469, "LDA": -0.185, "PBE0": 1.656, "ωB97M-V": 1.752, "Hartree–Fock": 5.274, "MP2": 1.795, "CCSD(T)": 1.883, "ZBL": 18.6, "Kr–C": 20.88, "Molière": 28.6}, {"distance_Å": 1.4, "r²SCAN": -1.545, "LDA": -3.107, "PBE0": -1.365, "ωB97M-V": -1.284, "Hartree–Fock": 2.154, "MP2": -1.196, "CCSD(T)": -1.207, "ZBL": 13.45, "Kr–C": 15.04, "Molière": 20.43}, {"distance_Å": 1.5, "r²SCAN": -3.057, "LDA": -4.552, "PBE0": -2.88, "ωB97M-V": -2.811, "Hartree–Fock": 0.564, "MP2": -2.603, "CCSD(T)": -2.774, "ZBL": 9.853, "Kr–C": 10.92, "Molière": 14.66}], "closest_approach": {"about": "The turning point of a head-on collision with that energy in the centre-of-mass frame, by interpolating each method's energies.", "values": [{"energy_eV": 1, "distance_Å": {"r²SCAN": 1.312, "LDA": 1.272, "PBE0": 1.317, "ωB97M-V": 1.32, "Hartree–Fock": 1.462, "MP2": 1.321, "CCSD(T)": 1.323, "ZBL": 2.361, "Kr–C": 2.299, "Molière": 2.352}, "formulas'_errors_in_%_of_r²SCAN's_distance": {"ZBL": 79.9, "Kr–C": 75.2, "Molière": 79.2}, "of_the_methods_but_Hartree–Fock": {"spread_in_%_of_r²SCAN's_distance": 3.9, "against_ZBL": "all stop the atoms closer together"}}, {"energy_eV": 3, "distance_Å": {"r²SCAN": 1.265, "LDA": 1.233, "PBE0": 1.269, "ωB97M-V": 1.271, "Hartree–Fock": 1.367, "MP2": 1.272, "CCSD(T)": 1.275, "ZBL": 1.919, "Kr–C": 1.922, "Molière": 1.996}, "formulas'_errors_in_%_of_r²SCAN's_distance": {"ZBL": 51.6, "Kr–C": 51.9, "Molière": 57.7}, "of_the_methods_but_Hartree–Fock": {"spread_in_%_of_r²SCAN's_distance": 3.3, "against_ZBL": "all stop the atoms closer together"}}, {"energy_eV": 10, "distance_Å": {"r²SCAN": 1.16, "LDA": 1.139, "PBE0": 1.162, "ωB97M-V": 1.163, "Hartree–Fock": 1.212, "MP2": 1.163, "CCSD(T)": 1.166, "ZBL": 1.495, "Kr–C": 1.528, "Molière": 1.617}, "formulas'_errors_in_%_of_r²SCAN's_distance": {"ZBL": 28.9, "Kr–C": 31.8, "Molière": 39.5}, "of_the_methods_but_Hartree–Fock": {"spread_in_%_of_r²SCAN's_distance": 2.3, "against_ZBL": "all stop the atoms closer together"}}, {"energy_eV": 30, "distance_Å": {"r²SCAN": 1.004, "LDA": 0.993, "PBE0": 1.005, "ωB97M-V": 1.006, "Hartree–Fock": 1.029, "MP2": 1.005, "CCSD(T)": 1.008, "ZBL": 1.159, "Kr–C": 1.193, "Molière": 1.286}, "formulas'_errors_in_%_of_r²SCAN's_distance": {"ZBL": 15.5, "Kr–C": 18.8, "Molière": 28.1}, "of_the_methods_but_Hartree–Fock": {"spread_in_%_of_r²SCAN's_distance": 1.5, "against_ZBL": "all stop the atoms closer together"}}, {"energy_eV": 100, "distance_Å": {"r²SCAN": 0.779, "LDA": 0.774, "PBE0": 0.78, "ωB97M-V": 0.78, "Hartree–Fock": 0.788, "MP2": 0.779, "CCSD(T)": 0.781, "ZBL": 0.842, "Kr–C": 0.868, "Molière": 0.945}, "formulas'_errors_in_%_of_r²SCAN's_distance": {"ZBL": 8.0, "Kr–C": 11.3, "Molière": 21.3}, "of_the_methods_but_Hartree–Fock": {"spread_in_%_of_r²SCAN's_distance": 0.9, "against_ZBL": "all stop the atoms closer together"}}, {"energy_eV": 300, "distance_Å": {"r²SCAN": 0.568, "LDA": 0.566, "PBE0": 0.568, "ωB97M-V": 0.568, "Hartree–Fock": 0.57, "MP2": 0.568, "CCSD(T)": 0.568, "ZBL": 0.6, "Kr–C": 0.618, "Molière": 0.664}, "formulas'_errors_in_%_of_r²SCAN's_distance": {"ZBL": 5.6, "Kr–C": 8.9, "Molière": 16.9}, "of_the_methods_but_Hartree–Fock": {"spread_in_%_of_r²SCAN's_distance": 0.4, "against_ZBL": "all stop the atoms closer together"}}, {"energy_eV": 1000, "distance_Å": {"r²SCAN": 0.3837, "LDA": 0.383, "PBE0": 0.3837, "ωB97M-V": 0.3838, "Hartree–Fock": 0.3843, "MP2": 0.3838, "CCSD(T)": 0.3838, "ZBL": 0.3888, "Kr–C": 0.3994, "Molière": 0.4094}, "formulas'_errors_in_%_of_r²SCAN's_distance": {"ZBL": 1.3, "Kr–C": 4.1, "Molière": 6.7}, "of_the_methods_but_Hartree–Fock": {"spread_in_%_of_r²SCAN's_distance": 0.2, "against_ZBL": "all stop the atoms closer together"}}, {"energy_eV": 3000, "distance_Å": {"r²SCAN": 0.2392, "LDA": 0.2389, "PBE0": 0.2391, "ωB97M-V": 0.2392, "Hartree–Fock": 0.2392, "MP2": 0.2392, "CCSD(T)": 0.2391, "ZBL": 0.2433, "Kr–C": 0.2469, "Molière": 0.2439}, "formulas'_errors_in_%_of_r²SCAN's_distance": {"ZBL": 1.7, "Kr–C": 3.2, "Molière": 2.0}, "of_the_methods_but_Hartree–Fock": {"spread_in_%_of_r²SCAN's_distance": 0.1, "against_ZBL": "all stop the atoms closer together"}}]}, "momentum_transfer_cross_section": {"about": "The classical scattering integral of 1 − cos θ over the impact area, at that energy in the centre-of-mass frame, by our own quadrature. A calculated curve counts only where it's positive, so the pair's attraction is left out. The nuclear stopping is the energy that the moving atom loses to one at rest, integrated over the impact area, and so is that area times half its loss in a head-on collision. It's for the elements' mean masses, and leaves out electronic stopping.", "values": [{"energy_eV": 100, "area_Å²": {"r²SCAN": 2.31, "LDA": 2.27, "PBE0": 2.31, "ωB97M-V": 2.31, "MP2": 2.31, "CCSD(T)": 2.32, "ZBL": 2.74, "Kr–C": 2.91, "Molière": 3.44}, "formulas'_errors_in_%_of_r²SCAN's_area": {"ZBL": 18.7, "Kr–C": 26.2, "Molière": 49.3}, "nuclear_stopping": {"N on Ge": {"energy_in_the_laboratory_eV": 119, "eV_Å²": {"r²SCAN": 74.6, "ZBL": 88.5}}, "Ge on N": {"energy_in_the_laboratory_eV": 619, "eV_Å²": {"r²SCAN": 387.0, "ZBL": 459.0}}}}, {"energy_eV": 300, "area_Å²": {"r²SCAN": 1.29, "LDA": 1.28, "PBE0": 1.29, "ωB97M-V": 1.29, "MP2": 1.29, "CCSD(T)": 1.29, "ZBL": 1.45, "Kr–C": 1.54, "Molière": 1.81}, "formulas'_errors_in_%_of_r²SCAN's_area": {"ZBL": 12.0, "Kr–C": 19.2, "Molière": 40.3}, "nuclear_stopping": {"N on Ge": {"energy_in_the_laboratory_eV": 358, "eV_Å²": {"r²SCAN": 125.0, "ZBL": 140.0}}, "Ge on N": {"energy_in_the_laboratory_eV": 1856, "eV_Å²": {"r²SCAN": 650.0, "ZBL": 728.0}}}}, {"energy_eV": 1000, "area_Å²": {"r²SCAN": 0.607, "LDA": 0.605, "PBE0": 0.607, "ωB97M-V": 0.608, "MP2": 0.607, "CCSD(T)": 0.608, "ZBL": 0.644, "Kr–C": 0.683, "Molière": 0.753}, "formulas'_errors_in_%_of_r²SCAN's_area": {"ZBL": 5.9, "Kr–C": 12.4, "Molière": 23.9}, "nuclear_stopping": {"N on Ge": {"energy_in_the_laboratory_eV": 1193, "eV_Å²": {"r²SCAN": 196.0, "ZBL": 208.0}}, "Ge on N": {"energy_in_the_laboratory_eV": 6185, "eV_Å²": {"r²SCAN": 1020.0, "ZBL": 1080.0}}}}, {"energy_eV": 3000, "area_Å²": {"r²SCAN": 0.266, "LDA": 0.266, "PBE0": 0.266, "ωB97M-V": 0.267, "MP2": 0.266, "CCSD(T)": 0.266, "ZBL": 0.271, "Kr–C": 0.284, "Molière": 0.288}, "formulas'_errors_in_%_of_r²SCAN's_area": {"ZBL": 1.9, "Kr–C": 6.5, "Molière": 8.0}, "nuclear_stopping": {"N on Ge": {"energy_in_the_laboratory_eV": 3579, "eV_Å²": {"r²SCAN": 258.0, "ZBL": 263.0}}, "Ge on N": {"energy_in_the_laboratory_eV": 18556, "eV_Å²": {"r²SCAN": 1340.0, "ZBL": 1370.0}}}}]}, "electronic_states": {"about": "In r²SCAN. The screening is the energy as a share of the bare nuclei's repulsion. The spin is the excess of electrons with one spin over those with the other, or 2S. Where S² is well over S(S + 1), the determinant mixes several spin states, and its spin needn't be the true ground state's. Other methods' spins are given where their lowest configuration's differs. A dipole is positive if the second atom's end is. The next configuration's energy is over the lowest's, and is given only where one that was run lies within 1 eV. It has to differ in its numbers of σ, π, δ or φ electrons, or of doubly filled orbitals.", "values": [{"distance_Å": 0.125, "screening": 0.412, "electrons": "19 σ, 16 π, 4 δ", "spin": 1, "S²": 0.75, "highest_filled_level_eV": -2.51, "dipole_D": 2.97, "next_configuration_eV": 0.84, "starts_tried": 7}, {"distance_Å": 0.15, "screening": 0.356, "electrons": "19 σ, 16 π, 4 δ", "spin": 1, "S²": 0.75, "highest_filled_level_eV": -2.46, "dipole_D": 2.58, "next_configuration_eV": 0.5, "starts_tried": 8}, {"distance_Å": 0.2, "screening": 0.27, "electrons": "19 σ, 16 π, 4 δ", "spin": 1, "S²": 0.75, "highest_filled_level_eV": -2.44, "dipole_D": 1.5, "next_configuration_eV": 0.04, "starts_tried": 8}, {"distance_Å": 0.25, "screening": 0.212, "electrons": "18 σ, 17 π, 4 δ", "spin": 1, "S²": 0.75, "highest_filled_level_eV": -1.73, "dipole_D": -1.68, "next_configuration_eV": 0.17, "starts_tried": 8}, {"distance_Å": 0.3, "screening": 0.172, "electrons": "18 σ, 17 π, 4 δ", "spin": 1, "S²": 0.75, "highest_filled_level_eV": -1.91, "dipole_D": -0.62, "next_configuration_eV": 0.16, "starts_tried": 8}, {"distance_Å": 0.35, "screening": 0.139, "electrons": "19 σ, 16 π, 4 δ", "spin": 1, "S²": 0.75, "highest_filled_level_eV": -2.18, "dipole_D": 2.2, "starts_tried": 8}, {"distance_Å": 0.4, "screening": 0.11, "electrons": "19 σ, 16 π, 4 δ", "spin": 1, "S²": 0.75, "highest_filled_level_eV": -2.4, "dipole_D": 3.46, "starts_tried": 8}, {"distance_Å": 0.45, "screening": 0.0874, "electrons": "19 σ, 16 π, 4 δ", "spin": 1, "S²": 0.75, "highest_filled_level_eV": -2.33, "dipole_D": 4.08, "starts_tried": 8}, {"distance_Å": 0.5, "screening": 0.07, "electrons": "19 σ, 16 π, 4 δ", "spin": 1, "S²": 0.75, "highest_filled_level_eV": -2.23, "dipole_D": 4.53, "next_configuration_eV": 0.91, "starts_tried": 8}, {"distance_Å": 0.6, "screening": 0.0466, "electrons": "19 σ, 16 π, 4 δ", "spin": 1, "S²": 0.75, "highest_filled_level_eV": -2.1, "dipole_D": 4.84, "next_configuration_eV": 0.12, "starts_tried": 8}, {"distance_Å": 0.7, "screening": 0.0321, "electrons": "18 σ, 17 π, 4 δ", "spin": 1, "S²": 0.75, "highest_filled_level_eV": -1.7, "dipole_D": -2.52, "next_configuration_eV": 0.08, "starts_tried": 8}, {"distance_Å": 0.8, "screening": 0.0224, "electrons": "19 σ, 16 π, 4 δ", "spin": 1, "S²": 0.75, "highest_filled_level_eV": -2.24, "dipole_D": -1.15, "next_configuration_eV": 0.8, "starts_tried": 6}, {"distance_Å": 0.9, "screening": 0.0151, "electrons": "19 σ, 16 π, 4 δ", "spin": 1, "S²": 0.75, "highest_filled_level_eV": -3.48, "dipole_D": 0.09, "starts_tried": 6}, {"distance_Å": 1.0, "screening": 0.00954, "electrons": "19 σ, 16 π, 4 δ", "spin": 1, "S²": 0.76, "highest_filled_level_eV": -4.97, "dipole_D": 0.82, "starts_tried": 6}, {"distance_Å": 1.1, "screening": 0.00545, "electrons": "19 σ, 16 π, 4 δ", "spin": 1, "S²": 0.76, "highest_filled_level_eV": -6.08, "dipole_D": 1.29, "starts_tried": 5}, {"distance_Å": 1.2, "screening": 0.00255, "electrons": "19 σ, 16 π, 4 δ", "spin": 1, "S²": 0.76, "highest_filled_level_eV": -6.8, "dipole_D": 1.66, "starts_tried": 8}, {"distance_Å": 1.3, "screening": 0.000592, "electrons": "19 σ, 16 π, 4 δ", "spin": 1, "S²": 0.76, "highest_filled_level_eV": -7.28, "dipole_D": 1.96, "starts_tried": 8}, {"distance_Å": 1.4, "screening": -0.00067, "electrons": "19 σ, 16 π, 4 δ", "spin": 1, "S²": 0.76, "highest_filled_level_eV": -7.6, "dipole_D": 2.24, "starts_tried": 8}, {"distance_Å": 1.5, "screening": -0.00142, "electrons": "19 σ, 16 π, 4 δ", "spin": 1, "S²": 0.77, "highest_filled_level_eV": -7.24, "dipole_D": 2.5, "next_configuration_eV": 0.84, "starts_tried": 9}]}, "convergence_with_the_basis": [{"distance_Å": 0.25, "r²SCAN_eV": {"double_zeta": 2754.4, "triple_zeta": 2732.7, "quadruple_zeta": 2731.7}, "triple_over_quadruple_in_%": 0.0}, {"distance_Å": 0.6, "r²SCAN_eV": {"double_zeta": 253.7, "triple_zeta": 250.5, "quadruple_zeta": 250.2}, "triple_over_quadruple_in_%": 0.1}, {"distance_Å": 1.0, "r²SCAN_eV": {"double_zeta": 31.26, "triple_zeta": 30.76, "quadruple_zeta": 30.65}, "triple_over_quadruple_in_%": 0.4}, {"distance_Å": 1.3, "r²SCAN_eV": {"double_zeta": 1.604, "triple_zeta": 1.469, "quadruple_zeta": 1.448}, "triple_over_quadruple_in_%": 1.4}], "against_VASP": {"about": "How close VASP's PAW files can come. These are other runs than those above: r²SCAN without spin and with Fermi smearing of 0.3 eV, for the pair and its atoms, so that both codes treat spin and occupations alike. The values are free energies. VASP had its PBE-made files, a cubic box of 11 Å and the stated cutoff. Its error is against PySCF with all electrons, and includes those of its frozen cores, its overlapping spheres, its cutoff and its box, and that of PySCF's basis. The box's reached 3.5% in tests with Cs, at 3 eV. VASP's error is given as a percentage only where the all-electron repulsion is over 3 eV. A null is a run that didn't converge or finish, as VASP's may not where its spheres overlap far.", "values": [{"distance_Å": 0.7, "all_electrons_eV": 144.6, "VASP_eV": {"N and Ge at 400 eV": 120.7, "N and Ge_d at 400 eV": 181.6, "N_h_GW and Ge_sv_GW at 900 eV": 214.1}, "error_in_%": {"N and Ge at 400 eV": -16.5, "N and Ge_d at 400 eV": 25.6, "N_h_GW and Ge_sv_GW at 900 eV": 48.1}}, {"distance_Å": 0.8, "all_electrons_eV": 86.97, "VASP_eV": {"N and Ge at 400 eV": 77.43, "N and Ge_d at 400 eV": 104.3, "N_h_GW and Ge_sv_GW at 900 eV": 117.0}, "error_in_%": {"N and Ge at 400 eV": -11.0, "N and Ge_d at 400 eV": 19.9, "N_h_GW and Ge_sv_GW at 900 eV": 34.5}}, {"distance_Å": 0.9, "all_electrons_eV": 50.97, "VASP_eV": {"N and Ge at 400 eV": 47.75, "N and Ge_d at 400 eV": 57.38, "N_h_GW and Ge_sv_GW at 900 eV": 62.44}, "error_in_%": {"N and Ge at 400 eV": -6.3, "N and Ge_d at 400 eV": 12.6, "N_h_GW and Ge_sv_GW at 900 eV": 22.5}}, {"distance_Å": 1.0, "all_electrons_eV": 27.74, "VASP_eV": {"N and Ge at 400 eV": 27.53, "N and Ge_d at 400 eV": 29.29, "N_h_GW and Ge_sv_GW at 900 eV": 31.62}, "error_in_%": {"N and Ge at 400 eV": -0.7, "N and Ge_d at 400 eV": 5.6, "N_h_GW and Ge_sv_GW at 900 eV": 14.0}}, {"distance_Å": 1.1, "all_electrons_eV": 12.97, "VASP_eV": {"N and Ge at 400 eV": 13.88, "N and Ge_d at 400 eV": 12.93, "N_h_GW and Ge_sv_GW at 900 eV": 14.13}, "error_in_%": {"N and Ge at 400 eV": 7.0, "N and Ge_d at 400 eV": -0.3, "N_h_GW and Ge_sv_GW at 900 eV": 8.9}}, {"distance_Å": 1.2, "all_electrons_eV": 3.875, "VASP_eV": {"N and Ge at 400 eV": 4.917, "N and Ge_d at 400 eV": 3.601, "N_h_GW and Ge_sv_GW at 900 eV": 4.21}, "error_in_%": {"N and Ge at 400 eV": 26.9, "N and Ge_d at 400 eV": -7.1, "N_h_GW and Ge_sv_GW at 900 eV": 8.6}}, {"distance_Å": 1.3, "all_electrons_eV": -1.509, "VASP_eV": {"N and Ge at 400 eV": -0.688, "N and Ge_d at 400 eV": -1.661, "N_h_GW and Ge_sv_GW at 900 eV": -1.382}}, {"distance_Å": 1.4, "all_electrons_eV": -4.522, "VASP_eV": {"N and Ge at 400 eV": -3.972, "N and Ge_d at 400 eV": -4.565, "N_h_GW and Ge_sv_GW at 900 eV": -4.452}}, {"distance_Å": 1.5, "all_electrons_eV": -6.081, "VASP_eV": {"N and Ge at 400 eV": -5.746, "N and Ge_d at 400 eV": -6.074, "N_h_GW and Ge_sv_GW at 900 eV": -6.035}}, {"distance_Å": 1.6, "all_electrons_eV": -6.769, "VASP_eV": {"N and Ge at 400 eV": -6.584, "N and Ge_d at 400 eV": -6.746, "N_h_GW and Ge_sv_GW at 900 eV": -6.74}}, {"distance_Å": 1.8, "all_electrons_eV": -6.787, "VASP_eV": {"N and Ge at 400 eV": -6.747, "N and Ge_d at 400 eV": -6.768, "N_h_GW and Ge_sv_GW at 900 eV": -6.781}}]}, "run_times": ["a free atom's levels in PySCF, in r²SCAN and then Hartree–Fock, to choose its frozen core, 2 runs (1 atoms): 2 to 3 s each on 16 vCPUs (AMD EPYC).", "all-electron runs of a free atom in PySCF: a search of its configurations in r²SCAN, and then LDA, PBE0, ωB97M-V, Hartree–Fock, MP2 and CCSD(T), 2 runs (1 atoms): 9 to 30 s each on 16 vCPUs (AMD EPYC).", "all-electron runs of the pair at each distance in PySCF: a search of its configurations in r²SCAN, and then LDA, PBE0, ωB97M-V, Hartree–Fock, MP2 and CCSD(T) (2 atoms): 2,418 s on 16 vCPUs (AMD EPYC).", "a search of the pair's configurations, in all-electron Hartree–Fock in PySCF (2 atoms): 93 s on 16 vCPUs (AMD EPYC).", "all-electron r²SCAN single points without spin in PySCF, of the pair and its atoms (2 atoms): 40 s on 16 vCPUs (AMD EPYC)."]}